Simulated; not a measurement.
{"formula": "ZnFeGe2O6", "space_group": "C2/c", "property": "refractive index and optical absorption", "method": {"name": "r²SCAN+U by independent particles, moved to HSE06's gap, without excitons, local fields, phonons or spin–orbit coupling", "program": "dft", "known_error": "We have no test on magnets, and in our tests on 54 other crystals with direct gaps over 1.2 eV, it missed the refractive index measured below the gap by 3% on average."}, "notes": ["In a magnet one shift for all transitions is crude, and those within an ion's own shell, which colour many such crystals, are missing.", "The onsets share the error of HSE06's gap. In our tests on 44 magnetic insulators of 3d metals, HSE06 missed the measured gap, mostly an edge of absorption, by 0.7 eV on average, and was usually too wide.", "The remaining notes are on the crystal's structure and ground state.", "In our tests on oxides, the gap in r²SCAN with a U missed measured ones by 0.5 eV on average, and was about as often too wide as too narrow.", "r²SCAN+U can choose the wrong magnetic order, or give one to a crystal that really has none."], "caution": "Some of these results are doubtful; see the notes after them.", "values": {"refractive_index_at_long_wavelengths": 1.92, "electronic_permittivity": 3.67, "refractive_index_at_589_nm": 1.96, "refractive_index_at_589_nm_by_polarisation": {"at 39° from c": 1.95, "along b": 1.95, "at 51° from a": 1.99}, "birefringence_at_long_wavelengths": 0.04, "birefringence_at_589_nm": 0.047, "abbe_number": null, "onset_of_direct_absorption_at_1_per_μm_eV": 3.56, "onset_above_band_gap_eV": 2.15, "onset_of_direct_absorption_at_10_per_μm_eV": 4.74, "direct_absorption_at_589_nm_per_μm": 0.11, "efficiency_of_an_ideal_solar_cell_0.5_μm_thick_by_direct_absorption_percent": 3.3}, "structure": {"cell": {"a": 9.756, "b": 9.132, "c": 5.19, "beta": 101.58}, "sites": [["Zn", "4e", 0, 0.2321, 0.25], ["Fe", "4e", 0, 0.592, 0.25], ["Ge", "8f", 0.1986, 0.0927, 0.7786], ["O", "8f", 0.1143, 0.2405, 0.6119], ["O", "8f", 0.119, 0.4081, 0.1428], ["O", "8f", 0.1412, 0.067, 0.0838]], "relaxed_in": "r²SCAN+U (U = 2.5 eV on Fe)", "starting_structure": "a calculated one from the Materials Project"}, "ground_state": {"method": "r²SCAN+U", "program": "dft", "energy_above_hull_meV_per_atom": 26, "magnetic_order": "antiferromagnetic"}, "notes_on_the_results": {"notes": ["Every transition is moved up by 0.50 eV, which makes the least direct gap 1.42 eV, as in HSE06. That is also its band gap.", "The transition across r²SCAN+U's least direct gap is forbidden or nearly so: its Kane energy 2|p|²/m is under 0.01 eV. The first transition at that point whose mean Kane energy is 1 eV or more lies 2.37 eV higher.", "Direct absorption that is under 1 per μm, but can still matter in a thick piece, begins at the least direct gap of 1.42 eV.", "Some polarisation reaches 1 per μm at 3.17 eV, and at 3.69 eV all of them do, a spread of 0.52 eV. The first polarisation lies at 33° from a and the last at 24° from a, 57° apart.", "Up to 8 eV, the mean ε₂, smoothed, has a peak of 2.6 at 6.9 eV.", "Light of 589 nm lies above the direct gap, so the index there is the real part of a complex one, which we haven't tested and which can change fast with the wavelength. The mean index rises by 0.0314 from 656 to 486 nm, for an Abbe number of 30.7, which doesn't count, since the crystal absorbs at or near those wavelengths.", "Sunlight (AM1.5G) offers 32.2 mA/cm² above the band gap of 1.42 eV, of which a film 500 nm thick on a mirror, with no reflection at its front, absorbs 3.4. With only the radiative loss of a perfect absorber with that gap, a film's efficiency would be 3.3%."]}, "run_times": {"this_property": ["HSE06 single point with band energies (40 atoms, 16 k-points, bands at 4 k-points, spin-polarised): 74 s on 32 vCPUs (AMD EPYC).", "r²SCAN+U single point with independent-particle optics, 2 runs (40 atoms, 96 k-points, spin-polarised): 91 s (1 k-point for the optics, 69 empty bands) and 84 min (125 empty bands) on 16 vCPUs (AMD EPYC).", "Together these used 24 vCPU-hours."]}}